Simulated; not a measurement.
{"material": "amorphous SiO₂/largely crystalline HfO₂ with an oxide layer of 75% Ba and 25% Pb", "family": "dipole layers between amorphous silica and largely crystalline hafnia", "design": {"dopant": "Pb", "codopant": "Ba", "share": 75}, "added_cations_1e14_per_cm2": {"Ba": 5.44, "Pb": 1.81}, "method": "Learned potentials made this structure. NEP89 quenched the two films, and PET-MAD relaxed them, and then, with every mass set to 25 u, melted the middle of the stack at 5000 K, held it at 3200 K for 4.5 ps, cooled it to 1400 K in 9 ps and then to 100 K, and relaxed it. r²SCAN at 500 eV (PAW, Γ point, dipole correction) then relaxed it for up to 12 steps, towards 0.12 eV/Å. Atoms tagged 0 stayed where the potentials put them, and those tagged 2 moved as one body. The undoped stacks' and crystalline oxides' values were calculated beforehand in the DFT code, with the same PAW files. A threshold shift is the vacuum step of a blank, which is the same stack with a layer of HfO₂, less this stack's.", "check_against_measurements": "This method missed its check: for six elements, differences between mean shifts were 0.32 V off, where 0.25 was allowed and predicting no change gives 0.44. That supports a large change's direction, and not its size. The other quantities are unchecked. No measured shift was compared for Ba. No measured shift was compared for Pb.", "limits": "There is no silicon channel, gate metal or fixed charge, and the layer was put at the interface by hand. The potentials have no explicit long-range electrostatics. PET-MAD's energies favour large dipoles more than r²SCAN's do, so it probably exaggerates differences between layers. The slab's free faces can set its gap. The melt's height is fixed by an assumed volume for each oxide, which the added thickness mostly repeats.", "note": "This is one small glass. Its step scatters from glass to glass by 0.6 to 1.2 V, depending on the layer, so only the mean of many is a prediction. A state's shares are as the DFT code divides it among the atoms, and another division would give other shares.", "zero_of_the_shifts": "The blank only adds HfO₂ to HfO₂, which should shift nothing, yet its vacuum step lies 0.26 ± 0.05 V from that of the stack with no layer, for an unknown cause. So the zero of these shifts is unsure by about that much, and those from the blank were mostly more negative than the measured ones.", "threshold_shift_of_all_cells_V": {"mean": -1.368, "standard_error": 0.085, "cells": 128, "mean_from_the_stack_with_no_layer": -1.103}, "r2SCAN": {"vacuum_step_hafnia_less_silica_eV": -0.737, "slab_gap_eV": 3.883, "highest_filled_state_shares": {"O": 0.8, "Si": 0.0, "Hf": 0.03, "Ba": 0.03, "Pb": 0.14}, "lowest_empty_state_shares": {"O": 0.5, "Si": 0.05, "Hf": 0.04, "Ba": 0.23, "Pb": 0.19}, "threshold_shift_V": -0.691, "largest_force_left_eV_per_angstrom": 0.108, "dopants": {"Ba": {"effective_coordination_number": 5.04, "oxygen_bond_angstrom": 2.692, "share_of_its_oxygens_on_Si": 0.36, "share_of_its_oxygens_on_Hf": 0.64}, "Pb": {"effective_coordination_number": 3.54, "oxygen_bond_angstrom": 2.322, "share_of_its_oxygens_on_Si": 0.29, "share_of_its_oxygens_on_Hf": 0.86}}, "Si_O_Si_bridges": 44, "oxygens_on_one_Si": 8, "O_O_bonds": 0}, "structure_from_the_learned_potentials": {"cell_angstrom": [10.5, 10.5, 30.0], "elements": "O Si Si Si O O O Si O O O Si Si O Si O Si Si Si O Si O O Si O O O Si Si O O O O O Si O O Si O O Si O O O O Si O O Si O O O O Si O Si O O O Si Si O O Si O O O O O O O O O O O O O O O Hf O O O Hf O O O Hf O O Hf O Hf O O O O Hf O O O Hf O O Hf O O Hf Hf Hf O O O Hf O Hf O O O O O Hf Hf Hf Hf O O O Hf Hf O O Hf O O O Hf Hf Hf O Hf O O O O O O Ba O O Pb Pb Ba O O Ba Ba Ba O Ba", "tags": "0011110000011011100100011010011000111010011111001101010011111000110111101221211111121212122121112112222112212112212122121212211112221222112122211111111111111111", "positions_angstrom": [[3.377, 3.662, 6.06], [4.443, 4.417, 7.044], [7.182, 6.569, 9.201], [4.632, 0.578, 19.215], [7.669, 6.986, 12.411], [0.629, 4.941, 12.24], [4.053, 10.207, 8.508], [3.452, 9.07, 7.506], [10.32, 10.194, 5.873], [0.429, 7.787, 7.157], [9.6, 4.135, 7.371], [2.908, 10.215, 12.447], [4.606, 0.318, 9.898], [0.727, 4.237, 5.416], [4.825, 3.95, 12.716], [3.9, 1.78, 9.908], [1.069, 7.859, 11.409], [1.226, 7.245, 8.505], [0.24, 4.218, 8.49], [3.36, 4.709, 12.982], [5.361, 7.169, 6.988], [0.87, 9.965, 8.328], [9.397, 2.346, 5.383], [8.561, 8.001, 11.435], [0.527, 1.054, 10.414], [4.699, 8.564, 6.601], [7.878, 1.612, 11.203], [9.644, 3.925, 5.784], [10.428, 0.563, 9.003], [1.757, 9.191, 11.909], [8.943, 10.409, 9.41], [4.219, 6.012, 6.921], [7.773, 5.666, 8.016], [6.551, 6.678, 5.996], [0.459, 1.118, 12.084], [4.96, 3.763, 11.111], [10.121, 3.873, 9.947], [0.819, 9.331, 6.828], [3.517, 9.77, 13.845], [2.749, 7.837, 8.343], [1.814, 3.294, 6.263], [8.343, 7.474, 9.901], [1.595, 9.261, 20.604], [7.098, 6.632, 18.977], [6.073, 5.045, 12.981], [2.211, 5.09, 11.875], [6.019, 4.172, 6.651], [0.948, 5.666, 8.601], [7.73, 0.247, 10.458], [6.215, 0.148, 9.811], [9.992, 1.498, 7.75], [10.055, 7.778, 12.061], [1.41, 1.772, 5.852], [3.85, 3.374, 10.016], [2.364, 9.515, 6.377], [7.235, 5.285, 6.506], [2.216, 6.707, 11.666], [10.32, 2.613, 12.349], [0.665, 7.86, 9.867], [10.014, 3.962, 11.558], [7.23, 5.476, 11.928], [4.112, 3.984, 8.568], [5.928, 7.349, 8.516], [10.37, 1.303, 6.169], [6.685, 5.611, 10.419], [2.073, 1.125, 12.476], [1.483, 3.366, 7.861], [7.813, 9.434, 11.563], [4.112, 10.131, 11.304], [8.542, 4.508, 12.053], [2.488, 4.102, 10.602], [8.346, 4.826, 5.39], [10.447, 1.579, 18.895], [3.373, 5.354, 22.8], [10.372, 0.102, 22.797], [8.681, 1.461, 20.985], [6.872, 7.881, 22.61], [3.01, 7.09, 18.669], [5.303, 1.251, 20.619], [3.27, 7.982, 20.472], [5.115, 7.174, 20.896], [1.576, 1.555, 20.927], [8.497, 4.035, 20.642], [10.373, 3.88, 24.186], [5.352, 0.517, 17.789], [8.621, 2.586, 24.557], [8.046, 4.634, 17.531], [1.622, 1.216, 23.079], [6.994, 9.395, 18.977], [5.121, 7.838, 24.565], [3.373, 3.878, 24.182], [10.23, 6.831, 18.916], [5.124, 1.215, 23.08], [1.929, 10.326, 17.286], [1.593, 6.745, 20.892], [8.657, 6.728, 20.996], [3.371, 2.627, 22.596], [8.599, 0.222, 19.297], [3.287, 1.559, 19.022], [1.626, 5.026, 24.616], [3.372, 0.1, 22.794], [8.622, 6.472, 23.097], [1.622, 2.586, 24.55], [8.161, 8.393, 15.978], [1.527, 5.578, 18.936], [8.623, 10.282, 24.613], [10.373, 5.356, 22.804], [7.006, 7.961, 20.44], [10.371, 9.135, 24.192], [1.492, 0.219, 19.197], [3.976, 9.657, 19.623], [5.122, 2.584, 24.552], [10.365, 2.631, 22.598], [8.745, 5.47, 19.26], [5.123, 5.025, 24.615], [10.337, 8.166, 20.481], [10.363, 7.882, 22.611], [8.62, 7.839, 24.572], [8.632, 9.253, 20.829], [6.871, 2.629, 22.597], [1.578, 4.122, 20.722], [8.622, 1.219, 23.082], [6.822, 2.869, 20.564], [5.124, 6.467, 23.093], [6.874, 3.878, 24.185], [10.247, 9.569, 18.915], [7.433, 2.079, 18.9], [10.397, 4.21, 18.883], [6.724, 9.498, 16.854], [3.372, 9.134, 24.189], [6.874, 5.354, 22.802], [1.624, 10.281, 24.61], [10.402, 2.891, 20.484], [5.121, 10.281, 24.611], [1.62, 7.839, 24.564], [8.624, 5.027, 24.617], [3.26, 3.119, 20.371], [7.982, 2.629, 17.01], [6.872, 9.133, 24.191], [9.522, 2.621, 15.758], [1.622, 6.468, 23.094], [6.873, 0.101, 22.797], [3.37, 7.879, 22.608], [3.006, 4.193, 18.622], [5.171, 3.929, 20.285], [1.208, 5.55, 16.922], [6.291, 0.061, 15.135], [5.698, 8.546, 13.713], [6.376, 2.894, 16.013], [10.106, 0.222, 13.083], [4.661, 1.522, 15.547], [2.934, 8.344, 16.597], [9.456, 6.132, 15.87], [8.28, 0.473, 17.202], [5.176, 8.172, 16.489], [7.794, 1.962, 13.569], [1.359, 3.022, 16.731], [5.199, 5.469, 17.837], [5.091, 2.62, 13.506], [10.142, 10.219, 15.64]]}, "structure_after_r2SCAN": {"cell_angstrom": [10.5, 10.5, 30.0], "elements": "O Si Si Si O O O Si O O O Si Si O Si O Si Si Si O Si O O Si O O O Si Si O O O O O Si O O Si O O Si O O O O Si O O Si O O O O Si O Si O O O Si Si O O Si O O O O O O O O O O O O O O O Hf O O O Hf O O O Hf O O Hf O Hf O O O O Hf O O O Hf O O Hf O O Hf Hf Hf O O O Hf O Hf O O O O O Hf Hf Hf Hf O O O Hf Hf O O Hf O O O Hf Hf Hf O Hf O O O O O O Ba O O Pb Pb Ba O O Ba Ba Ba O Ba", "tags": "0011110000011011100100011010011000111010011111001101010011111000110111101221211111121212122121112112222112212112212122121212211112221222112122211111111111111111", "positions_angstrom": [[3.377, 3.662, 6.06], [4.443, 4.417, 7.044], [7.195, 6.583, 9.197], [4.961, 0.751, 19.022], [7.718, 7.012, 12.411], [0.658, 4.951, 12.257], [4.053, 10.207, 8.508], [3.452, 9.07, 7.506], [10.32, 10.194, 5.873], [0.429, 7.787, 7.157], [9.6, 4.135, 7.371], [2.93, 10.246, 12.417], [4.635, 0.326, 9.884], [0.727, 4.237, 5.416], [4.861, 3.986, 12.678], [3.946, 1.791, 9.912], [1.093, 7.886, 11.379], [1.226, 7.245, 8.505], [0.24, 4.218, 8.49], [3.394, 4.749, 12.963], [5.361, 7.169, 6.988], [0.87, 9.965, 8.328], [9.397, 2.346, 5.383], [8.59, 8.028, 11.423], [0.577, 1.095, 10.363], [4.699, 8.564, 6.601], [7.902, 1.645, 11.106], [9.644, 3.925, 5.784], [10.428, 0.563, 9.003], [1.806, 9.223, 11.821], [8.974, 10.377, 9.407], [4.219, 6.012, 6.921], [7.773, 5.666, 8.016], [6.551, 6.678, 5.996], [0.5, 1.144, 12.02], [4.98, 3.84, 11.069], [10.117, 3.906, 9.946], [0.819, 9.331, 6.828], [3.484, 9.782, 13.826], [2.749, 7.837, 8.343], [1.814, 3.294, 6.263], [8.354, 7.5, 9.89], [1.916, 9.452, 20.294], [7.393, 6.826, 18.7], [6.093, 5.087, 12.97], [2.235, 5.104, 11.86], [6.019, 4.172, 6.651], [0.948, 5.666, 8.601], [7.748, 0.255, 10.423], [6.237, 0.122, 9.776], [9.992, 1.498, 7.75], [10.088, 7.811, 12.052], [1.41, 1.772, 5.852], [3.862, 3.384, 10.016], [2.364, 9.515, 6.377], [7.235, 5.285, 6.506], [2.223, 6.719, 11.628], [10.35, 2.623, 12.296], [0.648, 7.868, 9.85], [10.035, 3.99, 11.556], [7.262, 5.507, 11.935], [4.112, 3.984, 8.568], [5.928, 7.349, 8.516], [10.37, 1.303, 6.169], [6.716, 5.645, 10.429], [2.106, 1.162, 12.435], [1.483, 3.366, 7.861], [7.831, 9.456, 11.548], [4.167, 10.156, 11.308], [8.572, 4.539, 12.055], [2.49, 4.092, 10.602], [8.346, 4.826, 5.39], [10.754, 1.786, 18.597], [3.684, 5.576, 22.517], [10.683, 0.325, 22.514], [9.002, 1.675, 20.704], [7.183, 8.103, 22.327], [3.335, 7.253, 18.402], [5.639, 1.458, 20.39], [3.589, 8.154, 20.203], [5.424, 7.319, 20.637], [1.872, 1.77, 20.646], [8.793, 4.257, 20.351], [10.684, 4.102, 23.903], [5.678, 0.7, 17.592], [8.932, 2.808, 24.274], [8.342, 4.85, 17.224], [1.934, 1.438, 22.797], [7.28, 9.577, 18.73], [5.433, 8.06, 24.282], [3.684, 4.1, 23.9], [10.541, 7.04, 18.618], [5.435, 1.437, 22.797], [2.3, 10.459, 17.073], [1.889, 6.946, 20.608], [8.974, 6.936, 20.704], [3.682, 2.849, 22.313], [8.882, 0.414, 19.037], [3.613, 1.706, 18.8], [1.937, 5.248, 24.334], [3.684, 0.322, 22.511], [8.934, 6.694, 22.814], [1.933, 2.808, 24.268], [8.438, 8.566, 15.768], [1.835, 5.769, 18.651], [8.934, 10.505, 24.331], [10.684, 5.578, 22.521], [7.3, 8.142, 20.171], [10.683, 9.357, 23.909], [1.788, 0.427, 18.94], [4.385, 9.811, 19.448], [5.434, 2.807, 24.269], [10.676, 2.853, 22.316], [9.052, 5.689, 18.968], [5.434, 5.247, 24.332], [10.643, 8.367, 20.192], [10.675, 8.104, 22.328], [8.931, 8.062, 24.289], [8.936, 9.456, 20.549], [7.182, 2.851, 22.314], [1.874, 4.331, 20.431], [8.933, 1.441, 22.799], [7.123, 3.101, 20.297], [5.436, 6.689, 22.81], [7.185, 4.1, 23.902], [10.537, 9.78, 18.628], [7.739, 2.283, 18.643], [10.687, 4.413, 18.59], [6.983, 9.635, 16.637], [3.684, 9.356, 23.906], [7.186, 5.576, 22.519], [1.935, 10.503, 24.328], [10.691, 3.1, 20.195], [5.433, 10.503, 24.329], [1.931, 8.061, 24.281], [8.936, 5.249, 24.335], [3.551, 3.318, 20.092], [8.254, 2.842, 16.768], [7.184, 9.355, 23.908], [9.755, 2.751, 15.495], [1.934, 6.69, 22.811], [7.185, 0.323, 22.514], [3.681, 8.101, 22.326], [3.291, 4.349, 18.325], [5.464, 4.129, 19.995], [1.522, 5.759, 16.633], [6.391, 0.173, 14.954], [5.756, 8.69, 13.552], [6.629, 3.06, 15.786], [10.151, 0.209, 12.968], [4.851, 1.68, 15.563], [3.17, 8.465, 16.331], [9.74, 6.371, 15.587], [8.515, 0.648, 16.939], [5.442, 8.288, 16.26], [7.877, 1.92, 13.507], [1.589, 3.238, 16.432], [5.501, 5.648, 17.537], [5.114, 2.632, 13.413], [10.445, 10.358, 15.552]]}, "run_times": ["melt and quench of 2 cells with the learned potential PET-MAD, 64 runs (160 atoms): 2,989 to 5,808 s each on 4 vCPUs (AMD EPYC, Intel Xeon).", "r²SCAN relaxation, 128 runs (160 atoms): 133 to 1,210 s each on 16 vCPUs (AMD EPYC, Intel Xeon).", "HSE06 single point, 4 runs (160 atoms): 426 to 1,100 s each on 16 vCPUs (AMD EPYC, Intel Xeon)."]}